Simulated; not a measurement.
{"formula": "HfNi2Si2", "space_group": "I4/mmm", "property": "surface energy and work function", "of": {"face": "(0 0 1)", "termination": "half a plane of Hf, with Si at 1.15 Å beneath it as cut"}, "method": {"name": "r²SCAN on a slab", "program": "dft", "known_error": "In our r²SCAN tests, work functions were 0.2 eV too low on average and up to 0.7 (37 faces of 16 crystals), and five elements' mean surface energies within 21% of measurement; compounds' are untested."}, "notes": ["The slab has no spin, so any moment that Ni would take up at the face is left out.", "The surface stress is rough: in our test on one face of a metal, it went from 0.8 to 1.9 N/m with the mesh and the thickness.", "The cut leaves half of one plane on each side, and a face that ends in a whole plane can have very different values.", "The cut breaks 28.8 Hf–Ni (3.04 Å), 28.8 Hf–Si (2.88 Å), 7.2 Hf–Hf (3.73 Å) and 7.2 Si–Si (2.30 Å) bonds per nm², for the two new faces together.", "The slab is bare and stoichiometric. A learned potential (PET-OMat) chose its cut and starting positions, from which r²SCAN relaxed it. A reconstruction may have been missed, and no other thickness was tried.", "The values leave out spin–orbit coupling."], "structure": {"cell": {"a": 3.727, "c": 9.607}, "sites": [["Hf", "2a", 0, 0, 0], ["Ni", "4d", 0, 0.5, 0.25], ["Si", "4e", 0, 0, 0.3802]], "relaxed_in": "r²SCAN", "starting_structure": "a calculated one from the Materials Project", "slab": {"atoms": 30, "thickness_A": 14.4, "surface_cell": {"a": 3.73, "b": 7.45, "gamma": 90.0}}}, "values": {"surface_energy_J_per_m2": 2.33, "work_function_eV": 3.71, "tensile_surface_stress_averaged_over_directions_N_per_m": 1.5, "outer_atoms_move_out_from_slab_middle_A": {"Hf": -0.44}}, "ground_state": {"method": "r²SCAN", "program": "dft", "energy_above_hull_meV_per_atom": 0, "magnetic_order": "none"}, "notes_on_the_results": {"notes": ["Another cut of this face gives 2.28 J/m², as the mean of its two sides."]}, "run_times": {"this_property": ["The learned potential PET-OMat, first guess at the structure, which DFT may not use (5 atoms): 7 s on 4 vCPUs (Intel Xeon).", "The learned potential PET-OMat, screening and relaxations of candidate slabs, 3 runs (at most 112 atoms): from 28 s (1 face) to 98 s (13 faces) on 16 vCPUs, summing to 2.6 min.", "r²SCAN relaxation in a fixed cell, 5 runs (cell with vacuum, 5 steps): from 16 s (15 atoms, 100 k-points) to 96 s (50 atoms, 40 k-points) on 16 vCPUs (AMD EPYC), summing to 4.4 min.", "r²SCAN single point, 5 runs: from 33 s (10 atoms, 1,680 k-points) to 1.8 min (50 atoms, 90 k-points, cell with vacuum) on 16 vCPUs (AMD EPYC), summing to 5.8 min.", "r²SCAN single point, 5 runs: from 43 s (5 atoms, 3,150 k-points) to 93 s (10 atoms, 1,710 k-points) on 4 vCPUs, summing to 5.9 min.", "Together these used 3.8 vCPU-hours.", "These runs were for 5 cuts of its faces together."]}}